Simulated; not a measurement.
{"film": "hydrogenated amorphous carbon (a-C:H) with 36% H", "gas": "NO", "method": "Plane-wave PAW DFT in VASP 6.6.1, at Γ, in fixed periodic cells with one neutral molecule or atom of the gas. The learned potential PET-MAD-S 1.6, with D3, proposed the sites and paths, and chose the optimiser's steps. It knows no spin, so it was shown N₂ in place of NO. The search can therefore miss places where NO takes an electron from the film or reacts with it. Any structure here was then relaxed on r²SCAN+rVV10's own forces, with a cutoff of 400 eV and VASP's standard PAW datasets for most non-metals. Those settings also gave the vibrations, and leave multiple bonds such as N₂'s about 1% too long. Energies are single points at those structures, with more accurate datasets and a cutoff of 600 eV, in r²SCAN+rVV10, rev-vdW-DF2, PBE0-D3(BJ) and r²SCAN. The last lacks long-range dispersion, and any of them may prefer another site or path than the first's. NO is held in its doublet, and DFT tried it both ways round at each proposed place. Energies have no zero-point or thermal term, unless they say so.", "cells": "The film is modelled by 5 periodic cells, with no surface, which were chosen from 12 for a low energy and a wide gap. Each was built from chosen groups, with no dangling bond, by Wooten, Winer and Weaire's bond switching on our own rough springs, at a chosen 1.75 g/cm³, so its chemistry is assumed, and a deposited film has more defects. The learned potential PET-MAD-S 1.6 then relaxed each, with or without a brief anneal, and kept whichever of 20 or more local disturbances lowered it, and r²SCAN+rVV10 relaxed it to zero stress. This case tried 5 of them, with their atoms relaxed again in VASP.", "check_against_measurements": "This case has no verdict of its own. r²SCAN+rVV10's medians, with zero-point energy, were compared with measurements by marks that were set beforehand. For He, Ne, H₂, O₂, Ar and N₂ in plain, melt-quenched amorphous SiO₂ they're 0.07 eV from silica glass's heats of solution on average, and five bind too strongly. That passes the mark of 0.1 eV, but is 64% of their mean size, so it shows little more than that they're small. SiO₂ of ordinary density that was built by bond switching does the same.", "known_errors": "These are in r²SCAN+rVV10, with percentages of the values' mean size. A case's cells scatter by 0.12 eV (33%) on average, as a standard deviation, so a median of five is itself rough. In cells of 22 films, nearly all of light elements, eight k-points, relaxing at the final settings, or single points in a second code (our DFT code) each moved the value by at most 0.006 eV (under 2%) on average, as did eight copies of the cell with one molecule, in the learned potential. A harder search from another seed found a site more than 0.05 eV lower in 1 of 30 cells, by 0.38 eV (57% of that one).", "film_alone": {"atoms_in_a_cell": {"C": 96, "H": 54}, "density_g_per_cm3": 1.79, "median_gap_at_Γ_eV": {"r²SCAN+rVV10": 2.04, "rev-vdW-DF2": 1.89, "PBE0-D3(BJ)": 3.52, "r²SCAN": 2.05}}, "definitions": "A cell's energy of solution is that of moving one molecule or atom from the vacuum to the lowest site found in that cell, and is negative where it binds. The gas has to stay whole, with no new covalent bond, though it may bind to a metal's ion, and H₂O, NH₃, HF and H₂ to any cation. The potential relaxed it from dozens of starts in each cell, and r²SCAN+rVV10 from the lowest few of those. A real film also has rare sites that cells so small lack, which could hold the first of a gas more tightly. The gas's vibrations are harmonic, with the film held. One whose force constant is negative or under 0.05 eV/Å² is listed as soft, and is raised to that wherever it's used. The film's strain energy is that of its atoms as they stand, with the gas taken away, minus the relaxed film's. Two of the film's atoms count as bonded up to 0.33 Å beyond their covalent radii's sum, but not a metal to a metal, Si or Ge, nor two cations that only share an edge. A bond is listed as broken or made only if their distance also changes by more than 0.5 Å.", "cells_with_a_value": 5, "free_gas_in_r²SCAN+rVV10": {"bonds_Å": [1.165], "wavenumbers_per_cm": [1990]}, "median_energy_of_solution_eV": {"r²SCAN+rVV10": -0.38, "rev-vdW-DF2": -0.37, "PBE0-D3(BJ)": -0.26, "r²SCAN": -0.13}, "methods_with_dispersion_agree": {"on_the_sign": true, "spread_eV": 0.12, "as_a_percent_of_r²SCAN+rVV10's": 32}, "r²SCAN+rVV10's_median_with_the_gas's_zero-point_energy_eV": -0.37, "by_cell": {"cell 1": {"energy_above_the_free_gas_eV": {"r²SCAN+rVV10": -0.34, "rev-vdW-DF2": -0.28, "PBE0-D3(BJ)": -0.13, "r²SCAN": -0.06}, "r²SCAN+rVV10": {"zero-point_energy_above_the_free_gas's_eV": 0.03, "gas's_wavenumbers_per_cm": [60, 100, 160, 170, 200, 1840], "gas's_bonds_Å": [1.176], "nearest_contacts_Å": "O···H 2.31, N···H 2.44, N···H 2.46, N···H 2.54, O···H 2.62, N···H 2.62", "gas's_Bader_charge": -0.14, "gas's_share_of_its_free_spin": 1.0, "from_its_centre_to_the_untouched_film's_nearest_atom_Å": 2.25, "film's_largest_move_Å": "H 0.16", "film's_strain_energy_eV": 0.02, "film's_bonds_changed": "none", "gas's_atoms_from_its_centre_Å": "N -0.29 -0.53 0.16; O 0.25 0.47 -0.14", "film's_atoms_within_4_Å_of_that_centre": "H -1.52 1.11 -1.48; H 0.57 -0.59 -2.54; H 1.98 -1.48 1.06; H -1.72 2.07 0.48; H -2.02 -1.47 -1.44; H -0.06 1.15 -2.68; H 0.24 2.10 2.06; H -0.73 -1.78 2.24; H -0.14 -2.91 0.69; C 0.53 0.17 2.98; H 2.10 0.15 -2.20; C -0.09 1.33 2.75; H -1.00 -1.08 -2.77; C -2.58 0.89 -1.58; H 2.20 2.14 1.13; C 2.49 -1.09 1.94; C 1.60 -0.56 -2.88; C -2.71 0.84 1.80; C 1.89 -0.28 2.81; C -2.78 1.85 0.70; C -2.92 -0.48 1.82; C -2.03 -1.32 -2.52; C -3.36 1.31 -0.59; H 2.77 -2.55 -0.32; C -1.12 -1.71 3.26; H 3.32 1.96 -0.21; C 0.04 -3.90 0.24"}}, "cell 2": {"energy_above_the_free_gas_eV": {"r²SCAN+rVV10": -0.47, "rev-vdW-DF2": -0.45, "PBE0-D3(BJ)": -0.28, "r²SCAN": -0.2}, "r²SCAN+rVV10": {"zero-point_energy_above_the_free_gas's_eV": 0.02, "gas's_wavenumbers_per_cm": [60, 70, 90, 90, 190, 1840], "gas's_bonds_Å": [1.177], "nearest_contacts_Å": "O···H 2.45, O···H 2.65, N···H 2.73, N···H 2.76, N···C 2.78, O···H 2.78", "gas's_Bader_charge": -0.13, "gas's_share_of_its_free_spin": 1.0, "from_its_centre_to_the_untouched_film's_nearest_atom_Å": 2.57, "film's_largest_move_Å": "H 0.02", "film's_strain_energy_eV": 0.0, "film's_bonds_changed": "none", "gas's_atoms_from_its_centre_Å": "N -0.06 0.22 0.59; O 0.05 -0.19 -0.51", "film's_atoms_within_4_Å_of_that_centre": "H 0.36 -2.55 0.08; H 1.96 -1.74 0.48; H -1.13 2.65 -0.16; H 2.64 0.99 -0.95; H 0.17 2.04 -2.17; H -2.86 0.44 -0.86; C 0.87 -1.73 2.34; C 2.04 -2.08 1.52; H 1.52 2.91 -0.37; H -0.67 0.34 3.25; C -2.54 -2.11 0.83; C -0.30 -2.38 2.47; H 2.48 0.30 2.41; C -3.01 -1.69 -0.41; C -2.75 -1.17 1.78; C -3.50 -0.26 -0.29; C -3.32 0.03 1.22; H 1.60 -0.87 -3.05; H -1.05 -3.11 -1.38; C 0.15 -3.59 0.31; H -2.10 1.38 -2.68; C 1.07 -0.85 3.53; H 1.34 1.27 3.33; H 2.91 -1.54 1.91; C 1.95 0.36 3.36; C -1.25 3.66 -0.59; C 3.51 0.81 -1.59; H 3.13 1.68 1.73; C -0.35 -0.47 3.91; C -0.70 -3.56 1.66"}}, "cell 3": {"energy_above_the_free_gas_eV": {"r²SCAN+rVV10": -0.38, "rev-vdW-DF2": -0.37, "PBE0-D3(BJ)": -0.26, "r²SCAN": -0.13}, "r²SCAN+rVV10": {"zero-point_energy_above_the_free_gas's_eV": 0.02, "gas's_wavenumbers_per_cm": [40, 50, 60, 70, 150, 1880], "gas's_bonds_Å": [1.171], "nearest_contacts_Å": "N···H 2.37, N···H 2.50, N···H 2.62, O···H 2.72, N···H 2.77, O···H 2.78", "gas's_Bader_charge": -0.07, "gas's_share_of_its_free_spin": 1.0, "from_its_centre_to_the_untouched_film's_nearest_atom_Å": 2.64, "film's_largest_move_Å": "H 0.01", "film's_strain_energy_eV": 0.0, "film's_bonds_changed": "none", "gas's_atoms_from_its_centre_Å": "N -0.50 0.18 0.32; O 0.44 -0.16 -0.28", "film's_atoms_within_4_Å_of_that_centre": "H -1.31 1.27 -1.92; H -1.61 2.23 -0.12; H 1.34 2.24 1.02; H -1.25 -1.40 2.11; H -0.75 -2.68 1.05; H 0.29 0.31 -2.95; H 1.73 -2.61 -0.47; H -0.30 -0.50 3.22; H -2.07 0.57 2.57; H -2.51 1.83 1.36; C -1.31 -2.48 1.96; H 3.10 -1.06 1.11; H -2.45 -2.26 -1.26; C -2.24 1.53 -2.44; C 0.50 1.18 -3.57; C -2.02 3.18 -0.50; C 2.06 2.92 1.47; H -0.29 1.85 3.40; H 0.43 3.31 -2.04; H 0.96 -1.58 -3.50; C -3.28 0.45 -2.22; H 2.14 2.08 -2.66"}}, "cell 4": {"energy_above_the_free_gas_eV": {"r²SCAN+rVV10": -0.13, "rev-vdW-DF2": -0.09, "PBE0-D3(BJ)": 0.18, "r²SCAN": 0.18}, "r²SCAN+rVV10": {"zero-point_energy_above_the_free_gas's_eV": 0.04, "gas's_wavenumbers_per_cm": [100, 140, 180, 230, 340, 1720], "gas's_bonds_Å": [1.191], "nearest_contacts_Å": "O···H 1.96, N···H 2.20, O···H 2.28, N···C 2.40, N···H 2.41, N···H 2.50", "gas's_Bader_charge": -0.28, "gas's_share_of_its_free_spin": 1.0, "from_its_centre_to_the_untouched_film's_nearest_atom_Å": 1.66, "film's_largest_move_Å": "H 0.91", "film's_strain_energy_eV": 0.22, "film's_bonds_changed": "none", "gas's_atoms_from_its_centre_Å": "N 0.27 -0.41 -0.41; O -0.23 0.35 0.36", "film's_atoms_within_4_Å_of_that_centre": "H -0.33 2.17 -0.40; H -1.95 -1.10 -0.03; H 2.29 0.42 0.60; H 1.55 -1.12 1.61; C -0.45 -2.49 0.54; H 2.06 -0.67 -1.66; H 1.29 1.09 2.25; C -1.78 -2.18 -0.07; C -0.29 -2.07 1.91; H 2.02 2.04 0.06; H -0.03 0.23 3.01; C 2.81 1.36 0.40; C 1.15 -1.88 2.30; C 0.59 -3.13 -0.13; H 0.36 -0.35 -3.21; H -2.44 2.21 0.01; C -0.67 3.19 -0.54; H -1.76 0.29 -2.87; C -1.33 -1.74 2.71; C 0.59 1.69 -3.02; C -0.66 2.11 -2.83; C -1.96 -2.73 -1.47; H -2.56 -2.62 0.56; C 2.94 -0.65 -2.32; H 2.25 2.38 -1.92; C -2.02 3.22 0.18; C 0.48 -3.44 -1.56; H 3.47 -1.17 1.13; H -2.49 -2.02 -2.12; C 0.92 0.44 -3.72; H -2.34 -1.96 2.40; C 1.81 1.53 3.09; C -0.70 -3.20 -2.14; H -3.20 0.14 2.29; C 0.15 -0.32 3.94; H 0.94 -1.82 -3.42; C -0.59 3.25 2.25; C 1.78 -3.53 0.58"}}, "cell 5": {"energy_above_the_free_gas_eV": {"r²SCAN+rVV10": -0.42, "rev-vdW-DF2": -0.42, "PBE0-D3(BJ)": -0.31, "r²SCAN": -0.16}, "r²SCAN+rVV10": {"zero-point_energy_above_the_free_gas's_eV": 0.01, "gas's_wavenumbers_per_cm": ["soft", 40, 60, 90, 100, 1860], "gas's_bonds_Å": [1.171], "nearest_contacts_Å": "N···H 2.58, N···H 2.62, O···H 2.81, N···H 2.81, O···H 2.91, O···H 2.94", "gas's_Bader_charge": -0.06, "gas's_share_of_its_free_spin": 1.0, "from_its_centre_to_the_untouched_film's_nearest_atom_Å": 2.84, "film's_largest_move_Å": "H 0.04", "film's_strain_energy_eV": 0.0, "film's_bonds_changed": "none", "gas's_atoms_from_its_centre_Å": "N 0.06 -0.56 -0.27; O -0.05 0.49 0.23", "film's_atoms_within_4_Å_of_that_centre": "H -0.48 -2.37 1.49; H -0.59 -0.27 -2.79; H 0.94 0.98 -2.65; H -0.60 -0.37 2.95; H 2.69 0.44 -1.36; H -1.77 1.90 -1.69; H 1.90 2.29 1.15; H -2.68 2.00 0.34; H 0.47 -3.34 -0.31; H 1.13 0.81 3.21; H -1.67 2.16 2.50; H -1.89 -3.19 0.32; H -1.53 -2.98 -1.70; C 1.79 1.61 -2.91; C -0.13 -3.06 2.27; C 2.53 -0.75 2.82; C -1.25 -0.53 -3.63; C 3.04 1.06 -2.19; H -0.47 1.39 3.62; H -3.97 -0.41 0.08"}}}, "run_times": ["r²SCAN+rVV10 relaxation and vibrations of the free gas, in VASP (2 atoms): 623 s on 16 vCPUs (Intel Xeon).", "single points in r²SCAN+rVV10, then rev-vdW-DF2, then r²SCAN, then PBE0-D3(BJ), in VASP, 16 runs (2 to 152 atoms): 379 to 3,692 s each on 16 vCPUs (AMD EPYC, Intel Xeon).", "r²SCAN+rVV10 relaxation of the film alone, in VASP, 10 runs (150 atoms): 154 to 358 s each on 16 vCPUs (AMD EPYC, Intel Xeon).", "the search for sites and paths with the learned potential PET-MAD-S 1.6, 4 runs (152 atoms): 3,892 to 10,751 s each on 16 vCPUs (AMD EPYC, Intel Xeon).", "r²SCAN+rVV10 relaxation of the gas at a site, in VASP, 24 runs (152 atoms): 244 to 2,160 s each on 16 vCPUs (AMD EPYC, Intel Xeon).", "r²SCAN+rVV10 search for the saddle at a top, in VASP, 22 runs (152 atoms): 680 to 3,468 s each on 16 vCPUs (AMD EPYC, Intel Xeon).", "r²SCAN+rVV10 relaxations from both sides of the highest top, in VASP, 6 runs (152 atoms): 893 to 3,972 s each on 16 vCPUs (AMD EPYC, Intel Xeon).", "single points in r²SCAN+rVV10, in VASP, 10 runs (150 atoms): 180 to 334 s each on 16 vCPUs (AMD EPYC, Intel Xeon).", "r²SCAN+rVV10 vibrations of the gas in the held film, in VASP, 10 runs (152 atoms): 815 to 1,774 s each on 16 vCPUs (AMD EPYC, Intel Xeon).", "the search for sites and paths with a learned potential, with no result as it ran out of memory: 6,201 s on 16 vCPUs (Intel Xeon).", "the search for sites and paths with the learned potential PET-MAD-S 1.6 (152 atoms): 8,706 s on 32 vCPUs (AMD EPYC)."]}